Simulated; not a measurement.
{"what": "Modifying a surface, as before an etch: added N, on bare NiSi(010), in the setting Pnma, whose b is the shortest axis", "coverage": "4 N atoms in the cell, which is 3.5 per nm², or 1 for each (1×1) cell of the unreconstructed face", "series": "The coverage changes, through 1, 4, 8, 12 and 16 in the cell.", "method": "Plane-wave PAW DFT in our DFT code, with a smooth cutoff centred on 570 eV, a shifted 3×3 mesh, a dipole correction, and Gaussian smearing of 0.2 eV, extrapolated to zero. Slabs and gases were relaxed in r²SCAN+rVV10. RPBE and rev-vdW-DF2 are single points on the r²SCAN+rVV10 structures and lattice, and of those only rev-vdW-DF2 has dispersion. The cell keeps the untreated lattice, so a modified layer can be strained. Energies have no zero-point, thermal or spin–orbit terms, and none is a barrier. Each slab's energy had a search for lower electronic states, spin-polarised ones included. Each gas is the lowest of a few shapes, in each functional's own lowest spin, which needn't be the measured ground state.", "starting_surface": "Ni₄₀Si₄₀, over 112.9 Å². The slab was cut from the bulk crystal, with 5 atomic layers. The lowest 2 are held at the bulk's places. This five-layer slab takes a (1×2) distortion of up to 0.5 Å, which is calculated and not a measured one, and an adsorbate can change it.", "search": "Basin hopping with short anneals, on the learned potentials PET-MAD-XS and PET-MAD-S (1.6), which have no spin, tried 5,898 structures, with the added atoms on the surface, in its bonds and beneath it. From the lowest, 200 more were tried on another learned potential. The lowest structures with other added elements were also tried here, first on a learned potential. The surface's own atoms could move, but none was added or lost. A structure didn't count if a molecule had come off, if two like added atoms had bonded, if one lay among the held atoms, or if it stood over 6 Å above the starting top. DFT calculated 19 of them and relaxed 6, with PET-MAD-S choosing the optimiser's steps. DFT ranked them without spin, apart from the few that had a search for lower states, and then tried 8 of the others again with spin. The lowest in this cell needn't be the real surface's form, nor one that it can reach.", "known_errors": "This surface's values haven't been checked against measurements. On elemental metals, r²SCAN+rVV10 overbound 14 measured adatoms by a mean 12% of their bonds (0.41 eV), and RPBE erred by 5%. Against nine measured enthalpies of reactions among main-group gases, the bare electronic energies were off by a mean 2% (0.16 eV) in r²SCAN+rVV10, 8% in RPBE, 5% in rev-vdW-DF2 and 2% in HSE06. Against four of tungsten's fluorides, which also lack spin–orbit coupling, r²SCAN+rVV10 overbound by a mean 7% (0.9 eV). Removal energies haven't been checked against measurements, and aren't etch rates. They can jump by several eV between coverages, with how well the hole heals. Of about 1,600 whose remaining atoms another calculation also reached, a fifth were over 10% lower with the rest in its lowest known form. RPBE's removal energies can be far below the others'. In one test each on Si, TiN and HfO₂, relaxing the slabs in RPBE at its own volume raised them by 1, 5 and 19% (up to 0.65 eV), which closed under a fifth of that difference. A second search, twice as hard and from another seed, ended over 0.05 eV a cell above or below the first in 3 of 78 plain overlayers, and in 33 of 76 rebuilt layers. Those 33 differed by a median 3% of the mean reaction energy (0.04 eV), and four by over 10%. On the same structures and one k-point, VASP differed from our DFT code by a mean 0.7% in both 173 reaction energies (0.01 eV) and 100 removal energies (0.03 eV). Lower structures can still have been missed. A rebuilt layer's shift of levels depends on the structure that its search ended in, which all the methods share. In 76 such layers a second search moved it by a mean 22% (0.24 eV) in r²SCAN+rVV10, and by up to 2 eV, with a change of sign. It moved 78 plain overlayers' shifts by a mean 4%, and seven of those by 0.05 to 0.5 eV.", "lowest_structure_in_r²SCAN+rVV10": "Back bonds broken in the cell: 8. Added atoms that lie beneath a neighbour: 0.", "reaction_energies_eV (negative is downhill)": [{"reaction": "1/2 N₂(g) → N(surface)", "mean_from_the_starting_surface": {"r²SCAN+rVV10": -1.23, "RPBE": -0.45, "rev-vdW-DF2": -1.03}, "methods_on_its_sign": "they agree", "mean_from_1_to_4_in_the_cell": {"r²SCAN+rVV10": -1.25, "RPBE": -0.43, "rev-vdW-DF2": -1.05}}, {"reaction": "N(g) → N(surface)", "mean_from_the_starting_surface": {"r²SCAN+rVV10": -6.03, "RPBE": -5.51, "rev-vdW-DF2": -6.19}, "methods_on_its_sign": "they agree"}, {"reaction": "NH₃(g) → N(surface) + 3/2 H₂(g)", "mean_from_the_starting_surface": {"r²SCAN+rVV10": -0.24, "RPBE": 0.35, "rev-vdW-DF2": -0.19}, "methods_on_its_sign": "they disagree, though the two with dispersion agree"}], "taking_off_an_atom": {"about": "The energy to take one atom of the surface into the gas, alone or with ligands from within 5 Å. PET-MAD-S ranked up to 12 unlike atoms that have enough within that reach, mostly with only their own and the nearest others, and DFT relaxed what the easiest of those left behind. That had no further search, so each value is an upper bound on its reaction's energy in this cell. A lone atom was taken from a modified site. Bonds and moves are net changes, since a like atom can drop into the hole. Only these products were tried.", "from_this_surface": [{"leaves_as": "Ni(g)", "its_unpaired_electrons_in_r²SCAN+rVV10": 2, "energy_eV": {"r²SCAN+rVV10": 6.32, "RPBE": 5.48, "rev-vdW-DF2": 6.24}, "methods_on_the_sign": "they agree", "bonds_cut": {"Ni–Si": 4, "Ni–N": 1}, "atoms_tried": 2, "largest_move_of_the_rest_Å": 0.18}], "from_the_starting_surface": [{"leaves_as": "Ni(g)", "its_unpaired_electrons_in_r²SCAN+rVV10": 2, "energy_eV": {"r²SCAN+rVV10": 5.79, "RPBE": 5.2, "rev-vdW-DF2": 5.89}, "methods_on_the_sign": "they agree", "bonds_cut": {"Ni–Si": 4}, "atoms_tried": 3, "largest_move_of_the_rest_Å": 0.39, "with_the_rest_in_its_lowest_known_form": {"about": "Another calculation reached a lower structure of the remaining atoms, by taking NiO off the surface with added O (1 in the cell). Getting there from this one may take several hops, which weren't calculated.", "energy_eV": {"r²SCAN+rVV10": 5.63, "RPBE": 5.11, "rev-vdW-DF2": 5.75}}}]}, "the_modified_layer": {"about": "All in r²SCAN+rVV10, as means over each group. For the surface's own atoms, two numbers are the values before and after the modification. Bonds are judged by distance. A back bond joins two of the starting surface's atoms, other than H and terminal groups, and counts as broken once it's 25% longer or another atom has gone into it. ICOHP (more negative for a stronger covalent bond, and not a bond energy) and the bond order ICOBI come from our DFT code's own, still provisional projection, and compare only between bonds of the same elements. Bader's charges are left out where their basins are in doubt. Löwdin's depend on the projection, and show only trends.", "added_atoms": [{"atoms": "4 N, bonded to 2 Ni and 2 Si", "height_over_those_Å": 0.83, "Bader_charge_e": -2.07, "Löwdin_charge_e": -0.95, "N–Ni": {"length_Å": 2.096, "range_Å": [1.96, 2.24], "ICOHP_eV": -1.61, "ICOBI": 0.22}, "N–Si": {"length_Å": 1.706, "ICOHP_eV": -8.8, "ICOBI": 0.91}}], "lowest_and_highest_added_atom_over_the_starting_top_Å": [0.57, 0.57], "mean_distance_to_the_nearest_like_added_atom_Å": {"N": 2.79}, "the_surface's_atoms": [{"atoms": "8 Ni, bonded to 1 N of the added atoms", "rise_Å": 0.2, "Bader_charge_e": [-0.48, -0.31], "change_of_Löwdin_charge_e": 0.05, "back_bonds_an_atom": {"before": 5.5, "kept": 4.5, "broken": 1.0}, "kept_back_bonds": {"to": "Si", "length_Å": [2.292, 2.32], "ICOHP_eV": [-2.04, -1.93], "ICOBI": [0.304, 0.297]}}, {"atoms": "4 Si, bonded to 2 N of the added atoms", "rise_Å": 0.36, "Bader_charge_e": [0.3, 1.98], "change_of_Löwdin_charge_e": 0.92, "back_bonds_an_atom": {"before": 5.0, "kept": 3.0, "broken": 2.0}, "kept_back_bonds": {"to": "Ni", "length_Å": [2.32, 2.397], "ICOHP_eV": [-2.08, -1.74], "ICOBI": [0.336, 0.269]}}], "broken_back_bonds_in_the_cell": 8}, "levels_eV": {"work_function_before_and_after": {"r²SCAN+rVV10": [4.78, 4.81], "RPBE": [4.55, 4.57], "rev-vdW-DF2": [4.87, 4.91]}, "its_change": {"r²SCAN+rVV10": 0.03, "RPBE": 0.02, "rev-vdW-DF2": 0.04}}, "other_structures": {"others_that_r²SCAN+rVV10_relaxed_to_within_0.01_to_0.2_eV_a_cell": 3}, "structure": {"about": "Relaxed in r²SCAN+rVV10, in Cartesian Å, and without its 32 deepest atoms.", "cell": [[10.179, 0.0, 0.0], [0.0, 11.095, 0.0], [0.0, 0.0, 26.0]], "added": ["N 0.22 7.51 9.19", "N 5.31 7.51 9.19", "N 2.77 6.36 9.19", "N 7.86 6.36 9.19"], "others": ["Si 1.87 7.81 8.94", "Si 6.96 7.81 8.94", "Si 4.42 6.06 8.94", "Si 9.51 6.06 8.94", "Si 4.12 0.29 8.60", "Si 9.21 0.29 8.60", "Si 1.57 2.48 8.60", "Si 6.66 2.48 8.60", "Ni 4.97 9.33 8.58", "Ni 10.06 9.33 8.58", "Ni 7.52 4.53 8.58", "Ni 2.43 4.53 8.58", "Ni 7.51 9.92 8.47", "Ni 2.42 9.92 8.47", "Ni 10.06 3.95 8.47", "Ni 4.97 3.95 8.47", "Ni 7.62 1.05 7.06", "Ni 10.16 1.73 7.06", "Ni 2.53 1.05 7.06", "Ni 5.07 1.73 7.06", "Si 0.84 10.62 7.03", "Si 5.93 10.62 7.03", "Si 3.39 3.25 7.03", "Si 8.48 3.25 7.03", "Ni 0.09 7.25 6.97", "Ni 2.64 6.62 6.97", "Ni 5.18 7.25 6.97", "Ni 7.73 6.62 6.97", "Si 8.57 8.75 6.93", "Si 3.48 8.75 6.93", "Si 0.93 5.12 6.93", "Si 6.02 5.12 6.93", "Ni 5.03 3.81 5.36", "Ni 10.12 3.81 5.36", "Ni 7.57 10.06 5.36", "Ni 2.48 10.06 5.36", "Si 1.61 2.30 5.35", "Si 4.16 0.48 5.35", "Si 6.70 2.30 5.35", "Si 9.25 0.48 5.35", "Si 1.63 7.85 5.34", "Si 4.18 6.02 5.34", "Si 6.72 7.85 5.34", "Si 9.27 6.02 5.34", "Ni 2.50 4.50 5.31", "Ni 5.05 9.37 5.31", "Ni 7.59 4.50 5.31", "Ni 10.14 9.37 5.31"]}, "run_times": ["r²SCAN+rVV10 relaxation of the starting surface in our DFT code, with other functionals' single points (80 atoms): 3,146 s on 16 vCPUs (Intel Xeon).", "r²SCAN+rVV10 relaxations of a gas in our DFT code, with other functionals' single points, 5 runs (1 to 4 atoms): 29 to 468 s each on 8 vCPUs (AMD EPYC, Intel Xeon).", "r²SCAN+rVV10 relaxations with the treatment undone, in our DFT code (80 atoms): 75 s on 32 vCPUs (AMD EPYC).", "r²SCAN+rVV10 relaxations of the surfaces that products leave behind, in our DFT code, with other functionals' single points, 2 runs (79 to 83 atoms): 777 to 815 s each on 32 vCPUs (Intel Xeon).", "basin hopping on the learned potentials PET-MAD-XS and PET-MAD-S (1.6), 2 runs (84 atoms): 768 to 1,102 s each on 16 vCPUs (AMD EPYC, Intel Xeon).", "random changes to structures, with no calculation: 7 s on 4 vCPUs (Intel Xeon).", "relaxations with a learned potential, and not DFT, 2 runs (84 atoms): 1 to 22 s each on one shared H100.", "r²SCAN+rVV10 relaxations of a coverage's candidates in our DFT code, with other functionals' single points, 2 runs (84 atoms): 1,848 to 3,213 s each on 32 vCPUs (Intel Xeon)."]}